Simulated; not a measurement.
{"formula": "BaCuSi", "space_group": "P2_13", "property": "Bader charges", "method": {"name": "r²SCAN, with Bader's analysis of the density", "program": "our DFT code", "known_error": "In our tests on over 100 crystals, our DFT code's and VASP's mean charges of an element differed by 0.01 e in the median, and by about 0.3 e at most, in perchlorates, where our DFT code's match a calculation with all the electrons."}, "notes": ["A Bader charge is not an oxidation state: in a salt it's usually smaller, and in an alloy it also counts how the atoms share the space.", "Our own script averages the atoms' charges, and gives any maximum of the density on a bond between two like atoms of a non-metal or metalloid to those atoms.", "Electrons between the atoms, as in an electride, count as an atom's unless the density has a maximum there."], "values": {"mean_charges_e": {"Ba": 1.19, "Cu": -0.5, "Si": -0.69}, "mean_basin_volumes_Å3": {"Ba": 27.4, "Cu": 19.7, "Si": 25.3}}, "structure": {"cell": {"a": 6.618}, "sites": [["Ba", "4a", 0.1244, 0.1244, 0.1244], ["Cu", "4a", 0.3983, 0.3983, 0.3983], ["Si", "4a", 0.8413, 0.8413, 0.8413]], "relaxed_in": "r²SCAN", "starting_structure": "a calculated one from the Alexandria database"}, "ground_state": {"method": "r²SCAN", "program": "our DFT code", "energy_above_hull_meV_per_atom": 21, "magnetic_order": "none"}, "run_times": {"this_property": ["Our DFT code, r²SCAN single point with Bader charges (12 atoms, 432 k-points): 37 s on 4 vCPUs (AMD EPYC)."]}}